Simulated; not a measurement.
{"formula": "Ti3FeAl3Ge2", "space_group": "P-62m", "property": "magnetic ground state among collinear orders", "method": {"name": "r²SCAN", "program": "dft", "known_error": "On metals of V to Ni other than oxides and halides in our tests, it told rightly whether a magnet has a net moment or is an antiferromagnet in 82 of 96, made strong magnets' net moments 14% too large on average, and gave moments to 13 of 22 that have no magnetic order. Its competing phases and elements may have used any of our builds. Put on one zero, their energies agreed within 0.13 meV per atom in nine of ten, but about one magnetic run in fifty ended in another state."}, "notes": ["The moments are spins alone, and a site's is that within a sphere whose radius is about 0.4 of its atom's shortest bond.", "r²SCAN puts the magnetic metals Cr, Fe and Co too low in energy beside many of their compounds, so one that has been made can seem unstable, most of all where that element is among its competing phases.", "Plain r²SCAN's moments in the antiferromagnetic metals that we tested were about right where the measured ones are large, but 1 to 2 μB too high where those are about 2 μB or less. Plain r²SCAN also gives moments, small or large, to many metals that have no magnetic order."], "values": {"magnetic_order": "antiferromagnetic", "kind_of_order_is_decided_in_this_method": true, "net_moment_μB_per_formula_unit": 0.0, "site_moments_μB": {"Ti": [0.31, -0.31], "Fe": [1.07, -1.07]}}, "structure": {"cell": {"a": 6.474, "c": 3.767}, "sites": [["Ti", "3f", 0.3875, 0, 0], ["Fe", "1a", 0, 0, 0], ["Al", "3g", 0.7603, 0, 0.5], ["Ge", "2d", "1/3", "2/3", 0.5]], "relaxed_in": "r²SCAN", "starting_structure": "a calculated one from the Alexandria database"}, "ground_state": {"method": "r²SCAN", "program": "dft", "energy_above_hull_meV_per_atom": 79}, "notes_on_the_results": {"notes": ["Spins are opposed in all of the Fe–Fe pairs at 3.77 Å. The spins form alternating (001) layers, 3.8 Å apart.", "This is the lowest state found from seven collinear starts. With the two compared states relaxed and with the full k-points, this state lies 22 meV per Fe below the state without moments."]}}